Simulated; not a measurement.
{"formula": "Pd2Se3", "space_group": "Pbcn", "property": "Bader charges", "method": {"name": "r²SCAN, with Bader's analysis of the density", "program": "our DFT code", "known_error": "In our tests on over 100 crystals, our DFT code's and VASP's mean charges of an element differed by 0.01 e in the median, and by about 0.3 e at most, in perchlorates, where our DFT code's match a calculation with all the electrons."}, "notes": ["A Bader charge is not an oxidation state: in a salt it's usually smaller, and in an alloy it also counts how the atoms share the space.", "Our own script averages the atoms' charges, and gives any maximum of the density on a bond between two like atoms of a non-metal or metalloid to those atoms.", "Electrons between the atoms, as in an electride, count as an atom's unless the density has a maximum there."], "values": {"mean_charges_e": {"Pd": 0.26, "Se": -0.18}, "mean_basin_volumes_Å3": {"Pd": 16.6, "Se": 21.8}}, "structure": {"cell": {"a": 9.044, "b": 6.555, "c": 6.661}, "sites": [["Pd", "8d", 0.1048, 0.2462, 0.034], ["Se", "4c", 0, 0.5455, 0.25], ["Se", "8d", 0.1546, 0.1078, 0.3914]], "relaxed_in": "r²SCAN", "starting_structure": "a calculated one from the Alexandria database"}, "ground_state": {"method": "r²SCAN", "program": "our DFT code", "energy_above_hull_meV_per_atom": 62, "magnetic_order": "none"}, "notes_on_the_results": {"notes": ["The remaining notes are on the crystal's structure and ground state.", "Another structure of this formula, one from OQMD in space group Pmmn, lies 52 meV per atom below the crystal."]}, "run_times": {"this_property": ["Our DFT code, r²SCAN single point with Bader charges (20 atoms, 240 k-points): 43 s on 16 vCPUs (Intel Xeon)."]}}